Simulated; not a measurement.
{"formula": "Pt4Zn3In", "space_group": "I4/mmm", "property": "relaxed structure and formation energy", "method": {"name": "r²SCAN", "program": "our DFT code", "known_error": "On alloys and other crystals with few anions or none in our tests, it missed measured formation enthalpies by 0.05 eV per atom and volumes by 1.5% on average. Its competing phases and elements may have used any of our builds. Put on one zero, their energies agreed within 0.13 meV per atom in nine of ten, but about one magnetic run in fifty ended in another state."}, "notes": ["A learned potential took the relaxation's first steps, and DFT finished it. No distortion of lower symmetry was looked for, except any that an order of spins or orbitals brings, so the crystal may be unstable against one.", "The values with spin–orbit coupling rest on a further run, with no atom moved. All the others leave it out. In our tests on six compounds, our DFT code and VASP differed by 0.01 eV per atom on average in the coupling's effect on the formation energy.", "The hull is built from a list of measured and predicted phases of these elements, in the same method. Most of those were relaxed by a learned potential and then loosely by DFT, which in a few left the potential's cell as it was.", "In our tests the cohesive energies of 22 transition metals missed by 0.4 eV per atom on average, and a compound carries its elements' errors in proportion.", "The states at the Fermi level are averaged over about 0.1 eV.", "A label such as Zn1 counts that element's sites, in the structure's order.", "The formation energy is relative to fcc Pt, hcp Zn and tetragonal In.", "Our list of phases has no other structure of this formula, so none was compared."], "values": {"formation_energy_eV_per_atom": -0.593, "energy_above_hull_meV_per_atom": 37, "cohesive_energy_eV_per_atom": 4.29, "band_gap_eV": 0.0, "states_at_fermi_level_per_eV_per_atom": 0.2, "unenhanced_sommerfeld_coefficient_mJ_per_K2_per_mol_of_atoms": 0.46, "density_g_per_cm3": 15.11, "volume_Å3_per_atom": 14.99, "magnetic_order": "none", "formation_energy_with_spin_orbit_eV_per_atom": -0.558, "band_gap_with_spin_orbit_eV": 0.0, "states_at_fermi_level_with_spin_orbit_per_eV_per_atom": 0.2, "dimensions_of_bonding": 3, "is_polar": false, "nearest_neighbours_Å": {"Pt–Zn": 2.66, "Pt–In": 2.78}, "neighbours": {"Pt": "6 Zn (2 at 2.66, 2 at 2.67 and 2 at 2.78 Å), 2 In at 2.78 Å and 4 Pt at 2.88 Å [cuboctahedron]", "Zn1": "8 Pt at 2.78 Å and 4 In at 2.88 Å [cuboctahedron]", "Zn2": "8 Pt (4 at 2.66 and 4 at 2.67 Å) and 4 Zn at 2.89 Å [cuboctahedron]", "In": "8 Pt at 2.78 Å and 4 Zn at 2.88 Å [cuboctahedron]"}, "lowest_mixture_of_other_formulas": [{"formula": "PtZn", "space_group": "P4/mmm", "share_of_atoms": 0.75, "formation_energy_eV_per_atom": -0.632, "structure_is_from": "the Materials Project"}, {"formula": "PtIn", "space_group": "P6_3/mmc", "share_of_atoms": 0.25, "formation_energy_eV_per_atom": -0.626, "structure_is_from": "OQMD"}], "energy_above_that_mixture_meV_per_atom": 37}, "structure": {"cell": {"a": 4.08, "c": 14.409}, "sites": [["Pt", "8g", 0, 0.5, 0.131], ["Zn", "2a", 0, 0, 0], ["Zn", "4e", 0, 0, 0.2491], ["In", "2b", 0, 0, 0.5]], "relaxed_in": "r²SCAN", "before_relaxation": {"source": "a calculated one from the Alexandria database", "space_group": "I4/mmm", "cell": {"a": 4.131, "c": 14.5}, "sites": [["Pt", "8g", 0, 0.5, 0.1311], ["Zn", "2a", 0, 0, 0], ["Zn", "4e", 0, 0, 0.2492], ["In", "2b", 0, 0, 0.5]]}}, "notes_on_the_results": {"notes": ["No lower state came from starting with parallel spins."]}, "run_times": {"relaxation_and_ground_state": ["The learned potential PET-MAD, first guess at the structure, which DFT may not use (8 atoms): 16 s on 4 vCPUs (AMD EPYC).", "Our DFT code, r²SCAN single point, 5 runs (8 atoms): from 6 s (288 k-points, light settings) to 12 s (800 k-points) on 4 vCPUs (AMD EPYC), summing to 47 s.", "Our DFT code, r²SCAN relaxation (8 atoms, 400 k-points, 6 steps): 18 s on 4 vCPUs (AMD EPYC).", "Our DFT code, r²SCAN relaxation (8 atoms, 800 k-points, 4 steps): 7 s on 16 vCPUs (AMD EPYC).", "Our DFT code, r²SCAN single point with band energies (8 atoms, 400 k-points, bands at 172 k-points): 24 s on 4 vCPUs (AMD EPYC).", "Our DFT code, r²SCAN single point with density of states (8 atoms, 147 k-points, 1,176-point k-mesh for the density of states): 12 s on 4 vCPUs (AMD EPYC).", "Our DFT code, r²SCAN+SOC single point with density of states (8 atoms, 147 k-points, 1,176-point k-mesh for the density of states): 14 s on 16 vCPUs (AMD EPYC).", "Together these used 13 vCPU-minutes."]}}